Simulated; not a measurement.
{"formula": "NpO(AsO4)", "space_group": "C2/c", "property": "altermagnetism and spin splitting", "method": {"name": "r²SCAN", "program": "dft", "known_error": "Its classing of a given order agreed with a second analysis for all 137 antiferromagnets in our tests, so it is as sure as the calculated order and structure."}, "notes": ["In the calculated order, spins are opposed in all of the Np–Np pairs at 4.00 Å and in none at 5.64 Å. The real crystal's pattern can be another.", "The values leave out spin–orbit coupling.", "The remaining notes are on the crystal's structure and ground state.", "A partly filled 5f shell has several states in r²SCAN, and a calculation can end in one that is up to 0.1 eV per atom above the lowest, with another gap and another ranking of the magnetic orders.", "The moments on neptunium are the spins alone, without the orbital moment, which opposes the spin and is usually as large or larger. The real moments on neptunium, and their order, may be quite different, or they may vanish.", "r²SCAN puts the filled 5f levels of neptunium too high and the empty ones too low, so the real gap may be much wider than r²SCAN's, as it was by 1.5 to 2 eV in our tests of three dioxides.", "With spin–orbit coupling a gap in r²SCAN is usually too narrow, so it needn't be nearer the real one than the gap without.", "r²SCAN can choose the wrong magnetic order, or give one to a crystal that really has none."], "values": {"is_altermagnet": false, "largest_spin_moment_within_a_sphere_μB": 1.8, "best_other_order_less_best_altermagnet_meV_per_magnetic_atom": -1.1}, "structure": {"cell": {"a": 8.258, "b": 7.882, "c": 8.01, "beta": 120.48}, "sites": [["Np", "4a", 0, 0, 0], ["As", "4e", 0, 0.3877, 0.25], ["O", "4e", 0, 0.944, 0.25], ["O", "8f", -0.0123, 0.2638, 0.0708], ["O", "8f", 0.1922, 0.5105, 0.3427]], "relaxed_in": "r²SCAN", "starting_structure": "a calculated one from the Alexandria database"}, "ground_state": {"method": "r²SCAN", "program": "dft", "energy_above_hull_meV_per_atom": 0, "magnetic_order": "antiferromagnetic"}, "notes_on_the_results": {"notes": ["It isn't an altermagnet, since a translation takes one spin's atoms to the other's, which makes the two spins' bands the same at every k-point. Of the orders that were searched, the best altermagnet lies 1.1 meV per Np higher. That compares the best order of each sort on the structure and k-points of the search's rougher runs, and so leaves out what each gains by relaxing."]}}